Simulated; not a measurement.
{"formula": "Zr5C3N2", "space_group": "R-3m", "property": "surface energy and work function", "of": {"face": "(1 0 -1 1)", "termination": "half a plane of Zr, with N at 0.29 Å, Zr at 0.57 Å and C at 0.85 Å beneath it as cut"}, "method": {"name": "r²SCAN on a slab", "program": "dft", "known_error": "In our r²SCAN tests, work functions were 0.2 eV too low on average and up to 0.7 (37 faces of 16 crystals), and five elements' mean surface energies within 21% of measurement; compounds' are untested."}, "notes": ["The surface stress is rough: in our test on one face of a metal, it went from 0.8 to 1.9 N/m with the mesh and the thickness.", "The cut leaves half of one plane on each side, and a face that ends in a whole plane can have very different values.", "The slab is bare and stoichiometric. A learned potential (PET-OMat) chose its cut and starting positions, from which r²SCAN relaxed it. A reconstruction may have been missed, and no other thickness was tried."], "values": {"surface_energy_J_per_m2": 3.02, "work_function_eV": 2.99, "tensile_surface_stress_averaged_over_directions_N_per_m": -0.8, "outer_atoms_move_out_from_slab_middle_A": {"Zr": -0.12}}, "structure": {"cell": {"a": 3.296, "c": 40.453}, "sites": [["Zr", "3a", 0, 0, 0], ["Zr", "6c", 0, 0, 0.1994], ["Zr", "6c", 0, 0, 0.3995], ["C", "3b", 0, 0, 0.5], ["C", "6c", 0, 0, 0.2988], ["N", "6c", 0, 0, 0.1002]], "relaxed_in": "r²SCAN", "starting_structure": "a calculated one, made by putting other elements into a structure from the Materials Project or the Crystallography Open Database and relaxing it with the learned potential PET-OMat", "slab": {"atoms": 80, "thickness_A": 11.4, "surface_cell": {"a": 6.59, "b": 13.62, "gamma": 97.0}}}, "ground_state": {"method": "r²SCAN", "program": "dft", "energy_above_hull_meV_per_atom": 8, "magnetic_order": "none"}, "notes_on_the_results": {"notes": ["The cut breaks 40.4 Zr–Zr (3.26 to 3.34 Å), 15.7 Zr–C (2.29 to 2.36 Å) and 13.5 Zr–N (2.34 to 2.35 Å) bonds per nm², for the two new faces together.", "Another cut of this face gives 3.22 J/m², as the mean of its two sides."]}, "run_times": {"this_property": ["The learned potential PET-OMat, first guess at the structure, which DFT may not use (10 atoms): 8 s on 4 vCPUs (Intel Xeon).", "The learned potential PET-OMat, screening and relaxations of candidate slabs, 3 runs (at most 112 atoms): from 18 s (1 face) to 2.6 min (14 faces) on 16 vCPUs, summing to 3.6 min.", "r²SCAN relaxation in a fixed cell (50 atoms, 33 k-points, cell with vacuum, 5 steps): 4 s on one H100 GPU.", "r²SCAN single point (50 atoms, 68 k-points, cell with vacuum): 32 s on 16 vCPUs (AMD EPYC).", "r²SCAN single point (10 atoms, 1,904 k-points): 64 s on 4 vCPUs (AMD EPYC).", "r²SCAN relaxation in a fixed cell, 3 runs (cell with vacuum): from 21 s (20 atoms, 77 k-points, 5 steps) to 1.7 min (80 atoms, 18 k-points, 6 steps) on 16 vCPUs (AMD EPYC), summing to 3.4 min.", "r²SCAN single point, 6 runs: from 25 s (10 atoms, 1,564 k-points) to 99 s (80 atoms, 36 k-points, cell with vacuum) on 16 vCPUs (AMD EPYC), summing to 5.7 min.", "Together these used 3.6 vCPU-hours and 4 s of an H100.", "These runs were for 4 cuts of its faces together."]}}